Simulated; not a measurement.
{"series": "surface segregation, as the strain changes (dopant: Pb; crystal: Si; face: (001)-2×1; cover: H)", "what_changes": "the strain", "about": "These values are gathered from the members' own records, and the series may have further members that aren't given here. A pair of members is compared in the methods that have both. The methods disagree on it if two put it in opposite orders, each by more than any stated margin, and it's otherwise too close to tell if one is within that margin. Signs are counted likewise. A percentage is null where the mean size is within the margin. Agreement between methods doesn't show that they're right.", "quantities": [{"quantity": "the segregation energy from a deep layer to the lowest site in the outermost layer of the atoms that it replaces, with any cover left in place, in eV", "methods_and_checks": ["Plane-wave PAW DFT on slabs in the DFT code, with no zero-point terms. The structures were relaxed with r²SCAN+rVV10, and any other method is a single point on those. This sort of step missed our check against measurements. Against 6 measured segregation enthalpies on Si(001) and Ge(001), r²SCAN+rVV10 was off by 0.29 eV on average (53% of their mean size), and too low in 4. On the same structures the error was 0.30 eV (53%) in HSE06-D3(BJ), 0.26 eV (47%) in rev-vdW-DF2, 0.28 eV (51%) in RPBE. Of 9 differences over 0.3 eV between those cases, r²SCAN+rVV10 had the right sign in 8, and was off by 0.39 eV (72%) on average. The references are all one laboratory's, from growth that may not have reached equilibrium, and no compound was checked. RPBE has no dispersion term, so can put a state that dispersion binds, as it does a large adsorbed molecule, far too high. The methods' agreement is therefore also counted without it. "], "members": [{"member": "strained by −1.5% in its plane", "r²SCAN+rVV10": -0.19, "HSE06-D3(BJ)": -0.12, "rev-vdW-DF2": -0.25, "RPBE": -0.26, "ωB97M-V": -0.12}, {"member": "strained by +1.5% in its plane", "r²SCAN+rVV10": -0.06, "HSE06-D3(BJ)": 0.01, "rev-vdW-DF2": -0.12, "RPBE": -0.13, "ωB97M-V": 0.01}, {"member": "strained by +3.0% in its plane", "r²SCAN+rVV10": 0.01, "HSE06-D3(BJ)": 0.07, "rev-vdW-DF2": -0.05, "RPBE": -0.06}], "agreement": {"margin": 0.03, "all methods but RPBE": {"on_each_member's_sign": {"agree": 1, "disagree": 1, "too_close_to_tell": 1}, "on_each_pair's_order": {"agree": 3, "disagree": 0}}, "all methods": {"on_each_member's_sign": {"agree": 1, "disagree": 1, "too_close_to_tell": 1}, "on_each_pair's_order": {"agree": 3, "disagree": 0}}, "HSE06-D3(BJ) against r²SCAN+rVV10": {"on_each_member's_sign": {"agree": 1, "disagree": 0, "too_close_to_tell": 2}, "on_each_pair's_order": {"agree": 3, "disagree": 0}, "mean_difference": 0.0667, "mean_absolute_difference_as_percent_of_the_mean_size": 76.9, "mean_absolute_difference_in_changes_between_members_as_percent_of_their_mean_size": 5.0}, "rev-vdW-DF2 against r²SCAN+rVV10": {"on_each_member's_sign": {"agree": 2, "disagree": 0, "too_close_to_tell": 1}, "on_each_pair's_order": {"agree": 3, "disagree": 0}, "mean_difference": -0.06, "mean_absolute_difference_as_percent_of_the_mean_size": 69.2, "mean_absolute_difference_in_changes_between_members_as_percent_of_their_mean_size": 0.0}, "ωB97M-V against r²SCAN+rVV10": {"on_each_member's_sign": {"agree": 1, "disagree": 0, "too_close_to_tell": 1}, "on_each_pair's_order": {"agree": 1, "disagree": 0}, "mean_difference": 0.07, "mean_absolute_difference_as_percent_of_the_mean_size": 56.0, "mean_absolute_difference_in_changes_between_members_as_percent_of_their_mean_size": 0.0}, "RPBE against r²SCAN+rVV10": {"on_each_member's_sign": {"agree": 2, "disagree": 0, "too_close_to_tell": 1}, "on_each_pair's_order": {"agree": 3, "disagree": 0}, "mean_difference": -0.07, "mean_absolute_difference_as_percent_of_the_mean_size": 80.8, "mean_absolute_difference_in_changes_between_members_as_percent_of_their_mean_size": 0.0}}}, {"quantity": "the segregation energy from a deep layer to the lowest site in the second outermost layer of the atoms that it replaces, with any cover left in place, in eV", "methods_and_checks": ["Plane-wave PAW DFT on slabs in the DFT code, with no zero-point terms. The structures were relaxed with r²SCAN+rVV10, and any other method is a single point on those. This sort of step missed our check against measurements. Against 6 measured segregation enthalpies on Si(001) and Ge(001), r²SCAN+rVV10 was off by 0.29 eV on average (53% of their mean size), and too low in 4. On the same structures the error was 0.30 eV (53%) in HSE06-D3(BJ), 0.26 eV (47%) in rev-vdW-DF2, 0.28 eV (51%) in RPBE. Of 9 differences over 0.3 eV between those cases, r²SCAN+rVV10 had the right sign in 8, and was off by 0.39 eV (72%) on average. The references are all one laboratory's, from growth that may not have reached equilibrium, and no compound was checked. RPBE has no dispersion term, so can put a state that dispersion binds, as it does a large adsorbed molecule, far too high. The methods' agreement is therefore also counted without it. "], "members": [{"member": "strained by −1.5% in its plane", "r²SCAN+rVV10": -0.26, "HSE06-D3(BJ)": -0.2, "rev-vdW-DF2": -0.29, "RPBE": -0.27, "ωB97M-V": -0.23}, {"member": "strained by +1.5% in its plane", "r²SCAN+rVV10": -0.27, "HSE06-D3(BJ)": -0.21, "rev-vdW-DF2": -0.29, "RPBE": -0.27, "ωB97M-V": -0.24}, {"member": "strained by +3.0% in its plane", "r²SCAN+rVV10": -0.27, "HSE06-D3(BJ)": -0.22, "rev-vdW-DF2": -0.29, "RPBE": -0.27}], "agreement": {"margin": 0.03, "all methods but RPBE": {"on_each_member's_sign": {"agree": 3, "disagree": 0}, "on_each_pair's_order": {"agree": 0, "disagree": 0, "too_close_to_tell": 3}}, "all methods": {"on_each_member's_sign": {"agree": 3, "disagree": 0}, "on_each_pair's_order": {"agree": 0, "disagree": 0, "too_close_to_tell": 3}}, "HSE06-D3(BJ) against r²SCAN+rVV10": {"on_each_member's_sign": {"agree": 3, "disagree": 0}, "on_each_pair's_order": {"agree": 0, "disagree": 0, "too_close_to_tell": 3}, "mean_difference": 0.0567, "mean_absolute_difference_as_percent_of_the_mean_size": 21.3, "mean_absolute_difference_in_changes_between_members_as_percent_of_their_mean_size": null}, "rev-vdW-DF2 against r²SCAN+rVV10": {"on_each_member's_sign": {"agree": 3, "disagree": 0}, "on_each_pair's_order": {"agree": 0, "disagree": 0, "too_close_to_tell": 3}, "mean_difference": -0.0233, "mean_absolute_difference_as_percent_of_the_mean_size": 8.7, "mean_absolute_difference_in_changes_between_members_as_percent_of_their_mean_size": null}, "ωB97M-V against r²SCAN+rVV10": {"on_each_member's_sign": {"agree": 2, "disagree": 0}, "on_each_pair's_order": {"agree": 0, "disagree": 0, "too_close_to_tell": 1}, "mean_difference": 0.03, "mean_absolute_difference_as_percent_of_the_mean_size": 11.3, "mean_absolute_difference_in_changes_between_members_as_percent_of_their_mean_size": null}, "RPBE against r²SCAN+rVV10": {"on_each_member's_sign": {"agree": 3, "disagree": 0}, "on_each_pair's_order": {"agree": 0, "disagree": 0, "too_close_to_tell": 3}, "mean_difference": -0.00333, "mean_absolute_difference_as_percent_of_the_mean_size": 1.3, "mean_absolute_difference_in_changes_between_members_as_percent_of_their_mean_size": null}}}]}